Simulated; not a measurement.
{"formula": "CuInS2", "space_group": "I-42d", "property": "the gap in a hybrid made for molecules, with unscreened exchange at long range", "method": {"name": "a long-range corrected hybrid, starting from the crystal as relaxed in r²SCAN", "program": "dft", "settings": {"hybrid": "LC-wPBE"}, "run_in": "LC-ωPBE", "as_run": ["The DFT code calculated the crystal as relaxed in r²SCAN, with no atom moved, in LC-ωPBE, which has no exact exchange at short range and 100% at long range, on PBE."], "in_general": "CAM-B3LYP (Yanai et al., 2004) and LC-ωPBE (Vydrov and Scuseria, 2006) lack a crystal's screening. Spin–orbit coupling and zero-point motion are left out. Allowing for those, in our tests CAM-B3LYP's gaps were 1 to 3 eV too wide in semiconductors and main-group oxides, and LC-ωPBE's 4 to 5, reaching 5 and 7 with partly filled d shells. CAM-B3LYP was within about 1 eV in alkali halides and alkaline-earth fluorides. The DFT code gives the levels and the moments. Our own scripts find the band edges, taking levels between the k-mesh's points from a like hybrid of shorter range."}, "notes": ["The DFT code calculated the crystal as relaxed in r²SCAN, with no atom moved, in LC-ωPBE, which has no exact exchange at short range and 100% at long range, on PBE."], "structure": {"cell": {"a": 5.521, "c": 11.132}, "sites": [["Cu", "4a", 0, 0, 0], ["In", "4b", 0, 0, 0.5], ["S", "8d", 0.2217, 0.25, 0.125]], "relaxed_in": "r²SCAN", "starting_structure": "a measured one from the Crystallography Open Database"}, "values": {"band_gap_by_LC-ωPBE_in_eV": 5.9}, "notes_on_the_results": {"notes": ["Band gap (LC-ωPBE): 5.90 eV, direct, at Γ. r²SCAN's own gap is 0.36 eV, and direct."]}, "run_times": {"this_calculation": ["LC-ωPBE single point (8 atoms, 5×5×5 k-mesh): 40 s on 16 vCPUs (AMD EPYC).", "The DFT code, double-range-separated hybrid single point with band energies (8 atoms, 5×5×5 k-mesh, bands at 2 k-points): 82 s on 16 vCPUs (AMD EPYC).", "Together these used 33 vCPU-minutes."]}}